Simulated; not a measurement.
{"property": "XPS core-level shifts at a defect", "host": "zinc-blende GaAs", "formula": "GaAs", "space_group": "F-43m", "defect": "N on a site of As next to Zn on a site of Ga", "symbol": "N_As–Zn_Ga(-1)", "charge": -1, "series": ["Core-level shifts of N in zinc-blende GaAs", "Core-level shifts of Zn in zinc-blende GaAs", "Core-level shifts of the host's atoms around a guest on a site of As next to Zn on a site of Ga in zinc-blende GaAs"], "method": "Every value is calculated by DFT, and not measured, in the plane-wave PAW program VASP 6.6.1. The cell has 216 sites, on a lattice from r²SCAN in our DFT code, with one mean-value k-point, a cutoff of 410 eV, a finer grid for the density than usual and the PAW files As_GW, Ga_GW, N and Zn. The start is the lowest state of this charge in an earlier search of many sites, shapes and spins, in r²SCAN and HSE06. Its relaxation is in the meta-GGA r²SCAN, as a closed shell. That state's bonds, charges and core levels are used to choose at most three atoms, within 5.5 Å of the defect. On that structure, r²SCAN, the screened hybrid HSE06 and the GGA PBEsol give each one's binding energy as the difference of two total energies (ΔSCF), without and with a whole core hole. Its electron leaves the cell, the valence electrons relax, and the atoms and the other core electrons are held. The hole has no spin, and there is no spin–orbit coupling. Such an energy holds a constant of the PAW file, so only its shift is given, from a reference in the same supercell. Our own code aligns each cell with the perfect one by its far atoms' core levels, and takes out the potential of a charged defect's images, as Kumagai and Oba's point charges (Phys. Rev. B 89, 195205) in the crystal's calculated static permittivity. Bader charges are from critic2, with the smooth valence density summed in the whole density's basins, so they can differ from all-electron ones. The warm-ups start from neutral atoms' density, which in a charged cell draws a harmless warning from VASP's mixer (BRMIX).", "definitions": "A positive shift is to a higher binding energy. It's that between two peaks of one sample, with one Fermi level, in the limit of few defects. A defect that moves the Fermi level also moves all the peaks together, which isn't counted. A charged defect's own potential is counted, with no screening by free carriers or by a nearby defect of the other sign. The initial-state part is from the Kohn–Sham core level in the ground state, and the screening part is the rest, which is negative where the electrons screen the hole better than at the reference. The final state is the one that an SCF with a closed shell reached, and there are no satellites, widths or intensities. Few atoms lie beside a dilute defect, so a shift doesn't show that its peak could be seen. A small v is a vacancy.", "lab_check": "This method missed its lab check, whose mark was a mean miss of 25%. On 36 shifts of a host's atom with one or two known bonds changed, r²SCAN's mean miss was 0.63 eV, or 56% of the measured shifts' mean size (59% in HSE06 and 52% in PBEsol). Of the 34 that were measured at 0.3 eV or more, it gave 33 the right sign and 1 almost no shift, but it gave the smaller shift of Si–H in silicon the wrong sign. All are lines of O, C, Si, Ge or As, so no metal's line was checked, and none was measured at a lone defect in a bulk crystal. They are of the same bond at a surface, at an interface or in a film, where its strain, screening and charge differ. Our shift was too large in 13 of the 14 where our defect was charged (mostly O–H), and too small in 15 of the 22 where it was neutral. On 6 shifts between two forms of a guest, mostly in heavily doped or implanted samples, r²SCAN's mean miss was 2.55 eV (89%), with every sign right. Most of that miss is from two shifts in SiO₂ between forms of opposite charge, which it made about 2.5 times too large.", "known_error": "In our tests in r²SCAN, a cell about twice as large moved 35 shifts at 16 charged defects by a mean 0.02 eV (1.5% of their mean size) and at most 0.08, and 12 shifts at 6 neutral ones by a mean 0.04 eV (6%) and at most 0.15, at a deep defect in silicon. A cutoff of 600 eV with harder PAW files for the light elements moved 20 shifts by a mean 0.01 eV (0.7%). Like atoms' core levels in the perfect cells differ by up to 0.04 eV, and mostly by under 0.01, so a shift of under 0.1 eV means little. Searching 61 defects again, with three times the random moves, found a lower state at 7 of their 183 stable charges (4%).", "notes": ["With one k-point, atoms that should be alike beside a deep defect in silicon can differ in their places and shifts, and the most shifted of them is the one given. This host's narrow gap probably gives it the same error.", "This PAW file for As freezes the shallow 3d shell that holds the hole, which can put its shifts off, above all beside O or F. "], "lines": [{"line": "N 1s", "atom": "N1", "which": "the defect's own N", "neighbours_in_r²SCAN": "3 Ga at 2.02 Å and 1 Zn at 2.12 Å", "Bader_charge_in_r²SCAN_e": -1.37, "against": "the line of N_As(0) in the same crystal", "shift_eV": {"r²SCAN": -0.51, "HSE06": -0.54, "PBEsol": -0.46}, "agreement_between_methods": "The three methods agree on the sign. They span 0.08 eV, or 16% of their mean size.", "parts_in_r²SCAN_eV": {"initial_state": -0.6, "screening": 0.09}, "alignment_and_images_included_in_r²SCAN_eV": -0.18, "reference_sites_in_r²SCAN": [{"neighbours": "4 Ga at 2.07 Å", "Bader_charge_e": -1.34}]}, {"line": "Zn 2p", "atom": "Zn2", "which": "the defect's own Zn", "neighbours_in_r²SCAN": "1 N at 2.12 Å and 3 As at 2.51 Å", "Bader_charge_in_r²SCAN_e": 0.73, "against": "the line of Zn_Ga(-1) in the same crystal", "shift_eV": {"r²SCAN": 0.2, "HSE06": 0.21, "PBEsol": 0.14}, "agreement_between_methods": "The three methods agree on the sign. They span 0.07 eV, or 38% of their mean size.", "parts_in_r²SCAN_eV": {"initial_state": -0.08, "screening": 0.28}, "alignment_and_images_included_in_r²SCAN_eV": -0.03, "reference_sites_in_r²SCAN": [{"neighbours": "4 As at 2.44 Å", "Bader_charge_e": 0.55}]}, {"line": "As 3d", "atom": "As8", "which": "the As whose bonds the defect changes most, or one of several such, which is on or near a site of its own, 2.5 Å from the nearest part of the defect", "neighbours_in_r²SCAN": "3 Ga at 2.43 to 2.46 Å and 1 Zn at 2.51 Å", "Bader_charge_in_r²SCAN_e": -0.68, "against": "the line of As in the perfect crystal", "shift_eV": {"r²SCAN": -0.53, "HSE06": -0.54, "PBEsol": -0.48}, "agreement_between_methods": "The three methods agree on the sign. They span 0.06 eV, or 12% of their mean size.", "parts_in_r²SCAN_eV": {"initial_state": -0.54, "screening": 0.01}, "alignment_and_images_included_in_r²SCAN_eV": -0.22, "reference_sites_in_r²SCAN": [{"neighbours": "4 Ga at 2.45 Å", "Bader_charge_e": -0.67}]}], "structure_in_r²SCAN": {"shape": "One N lies on a 4-fold site of As, with 3 Ga at 2.02 Å and 1 Zn at 2.12 Å. One Zn lies 0.44 Å from a 4-fold site of Ga, with 1 N at 2.12 Å and 3 As at 2.51 Å. Those two atoms are 2.12 Å apart.", "largest_force_eV_per_Å": 0.04, "triplet_above_the_closed_shell_at_this_structure_and_k_point_eV": 1.48, "nearest_and_most_shifted_atoms": {"columns": "atom, x, y and z (Å from the defect's middle), Bader charge (e), and initial-state shift (eV; As 3d, Ga 2p, N 1s and Zn 2p) from its own site in the perfect crystal, or for one of the defect's own atoms from its reference. The initial-state shifts of Ga are rough here, with the d shell frozen, which has moved them by up to 0.6 eV, or more than their size", "rows": ["N1 0.612 0.613 0.611 -1.37 -0.60", "Zn2 -0.612 -0.613 -0.611 +0.73 -0.08", "Ga3 -0.613 1.750 1.749 +0.89 +0.09", "Ga4 1.750 1.750 -0.614 +0.89 +0.09", "Ga5 1.750 -0.614 1.750 +0.89 +0.09", "As6 -2.199 -2.196 0.521 -0.68 -0.53", "As7 -2.197 0.520 -2.198 -0.68 -0.53", "As8 0.522 -2.196 -2.200 -0.68 -0.54", "As9 0.553 3.317 3.316 -0.68 -0.20", "As10 3.317 3.317 0.552 -0.68 -0.20", "As11 3.317 0.554 3.316 -0.68 -0.20", "As12 3.287 -2.199 0.542 -0.68 -0.21", "As13 0.542 -2.199 3.286 -0.68 -0.21", "As14 3.288 0.544 -2.201 -0.68 -0.21", "As15 -2.200 0.544 3.287 -0.68 -0.21", "As16 -2.200 3.289 0.545 -0.68 -0.21", "Ga17 -3.670 1.949 -0.903 +0.65 -0.35", "Ga18 1.950 -3.672 -0.906 +0.65 -0.35", "Ga19 -0.902 1.949 -3.671 +0.65 -0.35", "Ga20 -3.672 -0.904 1.951 +0.65 -0.35", "Ga21 1.951 -0.905 -3.673 +0.65 -0.35"]}, "references": {"N_As(0)": "One N lies on a 4-fold site of As, with 4 Ga at 2.07 Å.", "Zn_Ga(-1)": "One Zn lies on a 4-fold site of Ga, with 4 As at 2.44 Å."}, "primitive_cell_Å": ["2.8340 -2.8341 0.0000", "-2.8340 0.0000 -2.8340", "2.8340 2.8341 0.0000"], "supercell_matrix": [[3, 6, 3], [3, 0, 3], [3, 0, -3]], "nearest_image_Å": 17}, "run_times": ["r²SCAN relaxation in VASP, with core levels and a triplet's single point, 3 runs (216 atoms): 802 to 2,160 s each on 16 vCPUs (AMD EPYC).", "r²SCAN relaxation of the perfect cell in VASP, with core levels (216 atoms): 655 s on 16 vCPUs (AMD EPYC).", "r²SCAN single point in VASP, and its Bader charges in critic2, 4 runs (216 atoms): 970 to 1,281 s each on 16 vCPUs (AMD EPYC, Intel Xeon).", "r²SCAN single points without a core hole and with each, in VASP, from a semilocal warm-up, 4 runs (216 atoms): 895 to 4,945 s each on 16 vCPUs (AMD EPYC, Intel Xeon).", "HSE06 single point without a core hole, in VASP, from a semilocal warm-up, 4 runs (216 atoms): 1,531 to 3,233 s each on 16 vCPUs (AMD EPYC, Intel Xeon).", "HSE06 single point with a core hole, in VASP, from a semilocal warm-up, 6 runs (216 atoms): 2,091 to 3,597 s each on 16 vCPUs (AMD EPYC, Intel Xeon).", "PBEsol single points without a core hole and with each, in VASP, from a semilocal warm-up, 4 runs (216 atoms): 403 to 1,354 s each on 16 vCPUs (AMD EPYC, Intel Xeon).", "PBEsol single point without a core hole, in VASP, from a semilocal warm-up (216 atoms): 140 s on 16 vCPUs (Intel Xeon)."]}